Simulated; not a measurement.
{"formula": "Ba2MnSbSe5", "space_group": "Cmc2_1", "property": "Bader charges", "method": {"name": "r²SCAN+rVV10, with Bader's analysis of the density", "program": "our DFT code", "known_error": "In our tests on over 100 crystals, our DFT code's and VASP's mean charges of an element differed by 0.01 e in the median, and by about 0.3 e at most, in perchlorates, where our DFT code's match a calculation with all the electrons."}, "notes": ["Sites are numbered by element in the order of the structure's list, and are given only where an element's atoms differ by 0.05 e or more.", "A Bader charge is not an oxidation state: in a salt it's usually smaller, and in an alloy it also counts how the atoms share the space.", "Our own script averages the atoms' charges, and gives any maximum of the density on a bond between two like atoms of a non-metal or metalloid to those atoms.", "Electrons between the atoms, as in an electride, count as an atom's unless the density has a maximum there.", "The values leave out spin–orbit coupling.", "The remaining notes are on the crystal's structure and ground state.", "Without a U, r²SCAN+rVV10 can turn an insulating sulfide or selenide with moments into a metal, as r²SCAN did GaV₄S₈ in our tests, though most such metals had no gap in HSE06 either.", "r²SCAN+rVV10 can give a metal moments that are too large, or that the real one lacks, and can choose the wrong order."], "structure": {"cell": {"a": 4.326, "b": 18.54, "c": 13.016}, "sites": [["Ba", "4a", 0, 0.1146, 0], ["Ba", "4a", 0, 0.1293, 0.3651], ["Mn", "4a", 0, 0.4487, 0.2653], ["Sb", "4a", 0, 0.2052, 0.662], ["Se", "4a", 0, 0.0259, 0.6822], ["Se", "4a", 0, 0.2902, 0.0201], ["Se", "4a", 0, 0.3168, 0.3154], ["Se", "4a", 0, 0.3451, 0.6808], ["Se", "4a", 0, 0.4928, 0.9304]], "relaxed_in": "r²SCAN+rVV10", "starting_structure": "a calculated one from the Alexandria database"}, "values": {"mean_charges_e": {"Ba": 1.45, "Mn": 1.1, "Sb": 1.04, "Se": -1.01}, "charges_of_unlike_sites_e": {"Se1": -0.95, "Se2": -0.96, "Se3": -0.98, "Se4": -1.05, "Se5": -1.09}, "mean_basin_volumes_Å3": {"Ba": 26.6, "Mn": 14.0, "Sb": 23.1, "Se": 34.2}}, "ground_state": {"method": "r²SCAN+rVV10", "program": "our DFT code", "energy_above_hull_meV_per_atom": 52, "magnetic_order": "ferromagnetic"}, "run_times": {"this_property": ["Our DFT code, r²SCAN+rVV10 single point with Bader charges (18 atoms, 320 k-points, spin-polarised): 4.7 min on 16 vCPUs (AMD EPYC)."]}}